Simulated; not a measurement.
{"formula": "CsBe2TiF8", "space_group": "P-1", "property": "Bader charges", "method": {"name": "r²SCAN+U (U = 1.4 eV on Ti), with Bader's analysis of the density", "program": "our DFT code", "known_error": "In our tests on over 100 crystals, our DFT code's and VASP's mean charges of an element differed by 0.01 e in the median, and by about 0.3 e at most, in perchlorates, where our DFT code's match a calculation with all the electrons."}, "notes": ["Sites are numbered by element in the order of the structure's list, and are given only where an element's atoms differ by 0.05 e or more.", "A Bader charge is not an oxidation state: in a salt it's usually smaller, and in an alloy it also counts how the atoms share the space.", "Our own script averages the atoms' charges, and gives any maximum of the density on a bond between two like atoms of a non-metal or metalloid to those atoms.", "The remaining notes are on the crystal's structure and ground state.", "In our tests on five chlorides and bromides, the gap in r²SCAN with a U was up to 1.5 eV too narrow. We have tested no fluoride, whose gap may be several eV too narrow.", "r²SCAN+U can choose the wrong magnetic order, or give one to a crystal that really has none.", "A U can give moments to a compound with one d electron that really has none, as it does the metal SrVO₃, and VO₂, whose ions really pair.", "With a U, an order of the d orbitals can distort a crystal far more than it really does."], "caution": "The crystal's structure or ground state is in some doubt; see the notes after the results.", "structure": {"cell": {"a": 4.896, "b": 4.942, "c": 9.049, "alpha": 74.5, "beta": 89.98, "gamma": 60.84}, "sites": [["Cs", "1a", 0, 0, 0], ["Be", "2i", 0.2313, 0.5301, 0.7035], ["Ti", "1f", 0.5, 0, 0.5], ["F", "2i", 0.1079, 0.1589, 0.3595], ["F", "2i", 0.2492, 0.2627, 0.636], ["F", "2i", 0.2946, 0.4177, 0.8757], ["F", "2i", 0.4784, 0.6277, 0.6328]], "relaxed_in": "r²SCAN+U (U = 1.4 eV on Ti)", "starting_structure": "a calculated one from the Alexandria database"}, "values": {"mean_charges_e": {"Cs": 0.95, "Be": 1.78, "Ti": 2.25, "F": -0.85}, "charges_of_unlike_sites_e": {"F1": -0.83, "F2": -0.84, "F3": -0.9, "F4": -0.82}, "mean_basin_volumes_Å3": {"Cs": 37.3, "Be": 1.3, "Ti": 8.0, "F": 16.1}}, "ground_state": {"method": "r²SCAN+U", "program": "our DFT code", "energy_above_hull_meV_per_atom": 11, "magnetic_order": "ferromagnetic", "kind_of_order_is_decided_in_this_method": false}, "notes_on_the_results": {"notes": ["The basins leave out 3% of the cell, where the density is under 0.001 electrons per bohr³.", "The remaining notes are on the crystal's structure and ground state.", "The crystal's relaxation began in space group R-3 with 12 atoms in the primitive cell, and didn't keep that symmetry.", "The magnetic order is undecided, since the lowest states are too close to rank with confidence."]}, "run_times": {"this_property": ["Our DFT code, r²SCAN+U single point with Bader charges (12 atoms, 224 k-points, spin-polarised): 24 s on 16 vCPUs (Intel Xeon)."]}}